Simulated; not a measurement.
{"formula": "Sr2GeO4", "space_group": "P2_1/c", "property": "Seebeck coefficient against doping and temperature", "of": {"carriers": "electrons"}, "method": {"name": "Boltzmann equation at a constant relaxation time, on HSE06's bands with spin–orbit coupling, as our own script fitted them to its levels and r²SCAN's", "program": "The DFT code and BoltzTraP2 26.3.1", "known_error": "In our only tests with gaps over 1 eV in r²SCAN, on three oxides and TiCoSb, whose gaps reach 2.2 eV, it fell short of all 14 measured coefficients, typically by a third. Our checks add no k-points between the lines that a note describes, so a value can occasionally be off by several times what they show, above all where many bands cross near an edge, as in a supercell."}, "notes": ["Each mass is that of one parabolic band with as many electrons and the same conductivity or Seebeck coefficient.", "The values without an axis are for grains of all orientations side by side. In so low a symmetry the axes are the conductivity's principal ones, which are found anew at each doping and temperature.", "While one sign of carrier conducts, the coefficient depends on how the relaxation time changes with energy, and not on its length. The second set of values has scattering in proportion to the density of states, which in doped crystals missed measurements by more, nearly always falling short, and sometimes had the wrong sign.", "The highest power factor is sought among the dopings of 10¹⁷ to 10²¹ per cm³ that give the coefficient the carriers' own sign, and leave the Fermi level within 0.5 eV of the gap.", "Doping only moves the Fermi level in the static crystal's bands, which is crude at 10²¹ per cm³. Phonon drag and polarons are left out, and whether the crystal can be so doped or so heated isn't calculated.", "The remaining notes are on the crystal's structure and ground state.", "The gap in r²SCAN is typically 20 to 30% too narrow, by our tests."], "values": {"net_doping_per_cm3": [1e+18, 1e+19, 1e+20, 1e+21], "seebeck_coefficient_microvolt_per_K": {"300 K": [-374, -186, -55, null], "600 K": [-464, -270, -104, null], "900 K": [-518, -322, -143, null]}, "seebeck_coefficient_with_scattering_by_density_of_states_microvolt_per_K": {"300 K": [-330, -147, -34, null], "600 K": [-417, -224, -69, null], "900 K": [-468, -273, -101, null]}, "seebeck_coefficient_by_axis_microvolt_per_K": {"best conducting": {"300 K": [-374, null, -55, null], "600 K": [-464, -270, -104, null], "900 K": [-518, -322, -143, null]}, "second": {"300 K": [-374, -186, -56, null], "600 K": [-464, -270, -104, null], "900 K": [-518, -321, -142, null]}, "third": {"300 K": [-374, -186, -55, null], "600 K": [-464, -270, -104, null], "900 K": [-518, -321, -143, null]}}, "conductivity_over_relaxation_time_1e18_per_ohm_m_s": {"300 K": [0.07, 0.7, 6.6, null], "600 K": [0.068, 0.68, 6.5, null], "900 K": [0.066, 0.66, 6.3, null]}, "conductivity_over_relaxation_time_by_axis_1e18_per_ohm_m_s": {"best conducting": {"300 K": [0.073, null, 6.8, null], "600 K": [0.071, 0.7, 6.7, null], "900 K": [0.069, 0.68, 6.6, null]}, "second": {"300 K": [0.07, 0.69, 6.5, null], "600 K": [0.068, 0.67, 6.4, null], "900 K": [0.066, 0.65, 6.3, null]}, "third": {"300 K": [0.068, 0.67, 6.4, null], "600 K": [0.066, 0.66, 6.3, null], "900 K": [0.064, 0.64, 6.1, null]}}, "fermi_level_above_the_conduction_band_bottom_eV": {"300 K": [-0.05, 0.03, 0.19, null], "600 K": [-0.15, -0.02, 0.18, null], "900 K": [-0.27, -0.09, 0.16, null]}, "conductivity_mass_in_electron_masses": {"300 K": [0.4, 0.4, 0.43, null], "600 K": [0.41, 0.42, 0.44, null], "900 K": [0.43, 0.43, 0.45, null]}, "seebeck_mass_in_electron_masses": {"300 K": [0.39, 0.4, 0.4, null], "600 K": [0.4, 0.4, 0.41, null], "900 K": [0.4, 0.4, 0.41, null]}, "highest_power_factor_over_relaxation_time_1e10_W_per_m_K2_s": {"300 K": null, "600 K": 7.2, "900 K": 13}, "doping_at_that_power_factor_per_cm3": {"300 K": null, "600 K": 6e+19, "900 K": 1e+20}, "seebeck_coefficient_at_that_power_factor_microvolt_per_K": {"300 K": null, "600 K": -134, "900 K": -135}, "gap_of_these_bands_eV": 5.52}, "structure": {"cell": {"a": 5.843, "b": 7.218, "c": 11.095, "beta": 116.92}, "sites": [["Sr", "4e", 0.0193, 0.0028, 0.3002], ["Sr", "4e", 0.2994, 0.6535, 0.571], ["Ge", "4e", 0.347, 0.217, 0.5821], ["O", "4e", 0.1437, 0.1693, 0.1379], ["O", "4e", 0.2653, 0.1709, 0.9253], ["O", "4e", 0.2754, 0.5176, 0.061], ["O", "4e", 0.3268, 0.7472, 0.3081]], "relaxed_in": "r²SCAN", "starting_structure": "a calculated one from the Materials Project"}, "ground_state": {"method": "r²SCAN", "program": "dft", "energy_above_hull_meV_per_atom": 0, "magnetic_order": "none"}, "notes_on_the_results": {"notes": ["The bands are r²SCAN's, corrected by a fit to HSE06's own levels at 36 k-points. Near the edges the fit misses a point that is left out of it by about 2 meV, on average.", "The bands have a gap of 5.52 eV, against a gap of 4.50 eV in r²SCAN with spin–orbit coupling.", "Within 0.3 eV of their bottom, the conduction bands have minima at Γ (one valley).", "The sums count the calculated bands' states within 1.2 eV of the band edges, with BoltzTraP2's limit on the Fermi function's argument (fd._FD_XMAX) set to 60. For the second set, our script finds the mean squared velocity at each energy in bins of 0.005 meV, on up to eight randomly shifted k-meshes.", "BoltzTraP2 interpolated the bands from 354 k-points that symmetry leaves distinct, and misses further points near the edges by about 1 meV. The crystal's lattice planes lie up to 9.9 Å apart, so each k-point near a band edge was put on a line of 12 across the zone, at right angles to those planes. As a check, the sums were repeated with lines of half as many, and with a Fourier series that is smoother from one line to the next, each time with other random shifts. That changes the given tables of Seebeck coefficients and conductivities by 5% or less, with a coefficient's size taken as at least 86 μV/K and at most 500. Any that it changes by over 5%, or doesn't give, is null, as is an axis's coefficient wherever its conductivity is. So is any mass or power factor that rests on one, or itself changes by over 10%, or whose best doping isn't settled.", "A Seebeck coefficient is also null where the Fermi level would lie over 0.5 eV beyond the gap, which wasn't calculated."]}, "run_times": {"this_property": ["r²SCAN+SOC single point with band energies, 9 runs (28 atoms, 24 k-points): from 22 s (bands at 6 k-points) to 2.2 min (bands at 58 k-points) on 16 vCPUs, summing to 10 min.", "Gaussian-process model of a hybrid's correction to the bands, 3 runs: 1 s each on 4 vCPUs (AMD EPYC), summing to 3 s.", "HSE06+SOC single point with band energies, 5 runs (28 atoms, 12 k-points, bands at 6 k-points, light settings): 1.8 to 2.8 min each on 32 vCPUs, summing to 11 min.", "BoltzTraP2, band interpolation and Boltzmann transport, 3 runs (28 atoms, 24 bands): from 25 s to 29 s (both of those: 354 irreducible k-points) on 4 vCPUs (AMD EPYC), summing to 79 s.", "BoltzTraP2, band interpolation and search for valleys (28 atoms, 24 bands, 128 irreducible k-points): 2 s on 4 vCPUs (AMD EPYC).", "Together these used 8.8 vCPU-hours."]}}